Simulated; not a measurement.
{"formula": "YMg2Pd4Zn", "space_group": "R-3m", "property": "Bader charges", "method": {"name": "r²SCAN, with Bader's analysis of the density", "program": "our DFT code", "known_error": "In our tests on over 100 crystals, our DFT code's and VASP's mean charges of an element differed by 0.01 e in the median, and by about 0.3 e at most, in perchlorates, where our DFT code's match a calculation with all the electrons."}, "notes": ["Sites are numbered by element in the order of the structure's list, and are given only where an element's atoms differ by 0.05 e or more.", "A Bader charge is not an oxidation state: in a salt it's usually smaller, and in an alloy it also counts how the atoms share the space.", "Our own script averages the atoms' charges, and gives any maximum of the density on a bond between two like atoms of a non-metal or metalloid to those atoms.", "Electrons between the atoms, as in an electride, count as an atom's unless the density has a maximum there."], "structure": {"cell": {"a": 4.524, "c": 22.864}, "sites": [["Y", "3a", 0, 0, 0], ["Mg", "6c", 0, 0, 0.2431], ["Pd", "6c", 0, 0, 0.1273], ["Pd", "6c", 0, 0, 0.3884], ["Zn", "3b", 0, 0, 0.5]], "relaxed_in": "r²SCAN", "starting_structure": "a calculated one from the Alexandria database"}, "values": {"mean_charges_e": {"Y": 1.7, "Mg": 1.56, "Pd": -1.29, "Zn": 0.32}, "charges_of_unlike_sites_e": {"Pd1": -1.1, "Pd2": -1.47}, "mean_basin_volumes_Å3": {"Y": 14.4, "Mg": 5.8, "Pd": 24.0, "Zn": 13.1}}, "ground_state": {"method": "r²SCAN", "program": "our DFT code", "energy_above_hull_meV_per_atom": 73, "magnetic_order": "none"}, "run_times": {"this_property": ["Our DFT code, r²SCAN single point with Bader charges (8 atoms, 864 k-points): 34 s on 4 vCPUs (Intel Xeon)."]}}